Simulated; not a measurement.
{"formula": "Y2MnB10", "space_group": "Pbam", "property": "Bader charges", "method": {"name": "r²SCAN, with Bader's analysis of the density", "program": "our DFT code", "known_error": "In our tests on over 100 crystals, our DFT code's and VASP's mean charges of an element differed by 0.01 e in the median, and by about 0.3 e at most, in perchlorates, where our DFT code's match a calculation with all the electrons."}, "notes": ["A Bader charge is not an oxidation state: in a salt it's usually smaller, and in an alloy it also counts how the atoms share the space.", "Our own script averages the atoms' charges, and gives any maximum of the density on a bond between two like atoms of a non-metal or metalloid to those atoms.", "Electrons between the atoms, as in an electride, count as an atom's unless the density has a maximum there.", "The remaining notes are on the crystal's structure and ground state.", "r²SCAN can give a metal moments that are too large, or that the real one lacks, and can choose the wrong order."], "structure": {"cell": {"a": 5.621, "b": 11.189, "c": 4.132}, "sites": [["Y", "4g", 0.1921, 0.362, 0], ["Mn", "2b", 0, 0, 0.5], ["B", "4h", 0.0356, 0.1881, 0.5], ["B", "4h", 0.1267, 0.5391, 0.5], ["B", "4h", 0.1525, 0.6972, 0.5], ["B", "8i", 0.2065, 0.1144, 0.2008]], "relaxed_in": "r²SCAN", "starting_structure": "a calculated one from the Alexandria database"}, "values": {"mean_charges_e": {"Y": 1.93, "Mn": 0.55, "B": -0.44}, "mean_basin_volumes_Å3": {"Y": 14.1, "Mn": 10.7, "B": 9.1}}, "ground_state": {"method": "r²SCAN", "program": "our DFT code", "energy_above_hull_meV_per_atom": 73, "magnetic_order": "antiferromagnetic"}, "run_times": {"this_property": ["Our DFT code, r²SCAN single point with Bader charges (52 atoms, 192 k-points, spin-polarised): 1.8 min on 16 vCPUs (AMD EPYC)."]}}